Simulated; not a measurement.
{"formula": "CaIr2Al2", "space_group": "P4/mbm", "property": "orbital make-up of the electronic states", "method": {"name": "r²SCAN, with Löwdin's projections of the states", "program": "our DFT code", "known_error": "In our tests on 61 crystals, our DFT code and VASP agreed within 0.05 eV on a centre and 1 point on a share nine times in ten, but another choice of orbitals often changes a share by 10 to 60% of itself, and typically moves a centre by 0.1 eV, or by 0.3 for an early metal's d and 0.7 for a metal's p."}, "notes": ["Our DFT code projects the states on free atoms' orbitals, made orthogonal by Löwdin's method, and our own script averages over energy, so counts and shares are approximate.", "A shell's centre is the mean energy of the middle 80% of its filled states, over all its element's atoms, and its marks are the means around their 10% and 90% points. Its count includes its share of the bonds, so a formally empty shell has one too.", "Energies are from the Fermi level, and states are counted down to −12 eV, or −17 for Al 3p. A shell may have gaps between its marks, so its centre is a mean and needn't be a level. Weight in a distant band can pull a mark far out, and the centre too.", "Densities of states are of both spins, and are converged to about 5%, except beside narrow peaks and in dips. Those at the Fermi level are averaged over about 0.1 eV, so beside a steep edge they take in its tail.", "The rest of the states lies in shells that aren't named, such as most elements' outer s, or in no orbital, as between the atoms. Most metals' empty p shells aren't projected on, so their neighbours' counts and shares take in part of that weight.", "The empty d shell of Ca is projected on for the shares, and not for the counts.", "The d shell of Ca is wide enough to take in part of the neighbours' states, so its weight at the Fermi level can be too high.", "These states are calculated without spin–orbit coupling, which would split Ir 5d."], "caution": "The crystal's structure or ground state is in some doubt; see the notes after the results.", "structure": {"cell": {"a": 7.496, "c": 2.881}, "sites": [["Ca", "2a", 0, 0, 0], ["Ir", "4g", 0.1517, 0.6517, 0], ["Al", "4h", 0.3602, 0.8602, 0.5]], "relaxed_in": "r²SCAN", "starting_structure": "a calculated one from the Alexandria database"}, "values": {"filled_shells": {"Ir 5d": {"electrons_per_atom": 8.3, "centre_eV": -2.97, "lower_mark_eV": -5.1, "upper_mark_eV": -1.3}, "Al 3p": {"electrons_per_atom": 2.3, "centre_eV": -4.03, "lower_mark_eV": -7.4, "upper_mark_eV": -1.1}}, "states_at_the_fermi_level_per_eV_per_atom": 0.26, "mean_states_per_eV_per_atom_in_ranges_from_the_fermi_level": {"−1.5 to 0 eV": 0.43, "−0.3 to 0 eV": 0.25, "0 to 0.3 eV": 0.28, "0 to 1.5 eV": 0.35}, "shares_at_the_fermi_level_percent": {"Ir 5d": 42, "Al 3p": 33, "Ca 3d": 8, "the rest": 17}, "states_at_the_fermi_level_per_eV_per_atom_of_its_element": {"Ca 3d": 0.1, "Ir 5d": 0.27, "Al 3p": 0.21}}, "ground_state": {"method": "r²SCAN", "program": "our DFT code", "energy_above_hull_meV_per_atom": 66, "magnetic_order": "none"}, "notes_on_the_results": {"notes": ["Within 1.5 eV of the Fermi level the density of states, per eV and atom and averaged over about 0.1 eV, is highest (0.87) at the lower end of that range. Within 1.5 eV of the Fermi level it is lowest (0.24) at −0.10 eV.", "The remaining notes are on the crystal's structure and ground state.", "Another structure of this formula, one from OQMD in space group P4/nmm, lies 34 meV per atom below the crystal."]}, "run_times": {"this_property": ["Our DFT code, r²SCAN single point with density of states, 2 runs (10 atoms, 300 k-points, 1,863-point k-mesh for the density of states): 8 to 14 s each on 16 vCPUs.", "Of these, the runs added for the analysis of the shells (methods run: r²SCAN) used 2.1 vCPU-minutes.", "Of these, the runs added for the analysis of the Fermi level (methods run: r²SCAN) used 3.7 vCPU-minutes.", "A calculation may also rest on runs that weren't added for it."]}}